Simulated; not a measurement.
{"formula": "MgWO4", "space_group": "P2/c", "property": "the electronic and static permittivities, Born charges and optical vibrations at Γ", "method": {"name": "the dielectric response, starting from the crystal as relaxed in HSE06", "program": "our DFT code", "run_in": "HSE06", "as_run": ["Our DFT code calculated the response to a field and the vibrations at Γ by perturbation theory in HSE06, for the relaxed crystal. The force constants come from a coarser k-mesh than usual, and are corrected by the change that r²SCAN shows between the two."], "by_quantity": ["birefringence: HSE06, of the electrons alone, at long wavelengths; in size", "refractive index: HSE06, of the electrons alone, at long wavelengths"], "in_general": "Perturbation theory gives the electronic permittivity and, except in most magnets, the Born charges. Where it can't take the ground state's functional, another stands in. Harmonic vibrations give the ions' part. Against measurements, r²SCAN's electronic permittivity was typically 5% off (HSE06's 2%), at worst 31% high or 66% low, and the top frequency 3%. Across 120 crystals, r²SCAN's static permittivity was typically 4% off below 20, and 21% above. Our DFT code gives the electrons' response and force constants. A repeat uses VASP. Our own scripts take slopes where runs give only forces or Berry phases, impose symmetry and sum rules, find the modes, and apply Gonze and Lee's formulas."}, "notes": ["Our DFT code calculated the response to a field and the vibrations at Γ by perturbation theory in HSE06, for the relaxed crystal. The force constants come from a coarser k-mesh than usual, and are corrected by the change that r²SCAN shows between the two."], "structure": {"cell": {"a": 4.691, "b": 5.686, "c": 4.918, "beta": 90.69}, "sites": [["Mg", "2e", 0, 0.1727, 0.25], ["W", "2f", 0.5, 0.6816, 0.25], ["O", "4g", 0.2438, 0.1247, 0.6008], ["O", "4g", 0.2857, 0.3927, 0.0628]], "relaxed_in": "HSE06", "starting_structure": "a measured one from the Crystallography Open Database"}, "values": {"electronic_permittivity": 3.89, "static_permittivity": 13.5, "refractive_index": 1.972, "birefringence": 0.181, "lowest_optical_vibration_at_Γ_in_cm⁻¹": 97, "highest_vibration_at_Γ_without_the_longitudinal_shift_in_cm⁻¹": 941, "highest_vibration_at_Γ_with_the_longitudinal_shift_in_cm⁻¹": 945}, "notes_on_the_results": {"notes": ["Electronic permittivity ε∞, with the ions held: 3.78 along b, and from 3.58 to 4.30 in the plane of a and c, with a mean of 3.89. Well below the gap and above the vibrations, the mean gives a refractive index of 1.972, and the birefringence is 0.181.", "Born charges in e, as means over directions: Mg +2.63 (principal values +2.34, +2.47 and +3.09), W +5.82 (principal values +4.59, +5.59 and +7.27), O1 −2.03 (principal values −3.77, −1.28 and −1.03), O2 −2.20 (principal values −3.67, −1.92 and −1.00).", "Static permittivity, with the ions free and the cell held: 11.2 along b, and from 11.5 to 17.8 in the plane of a and c, with a mean of 13.5. Of the 9.60 that the ions add to the mean, 2.00 comes from the vibration at 250 cm⁻¹ (kinetic energy 76% O and 19% W), 1.13 from that at 297 cm⁻¹ (55% Mg, 34% O and 11% W) and 0.99 from that at 345 cm⁻¹ (67% Mg and 29% O). The lowest vibration that adds 0.1 or more is at 194 cm⁻¹ (71% O and 23% Mg), and adds 0.61. The polar vibrations' mean frequency, weighted by what each adds and taken over inverse squares, is 298 cm⁻¹.", "Optical vibrations at Γ, without the longitudinal shift, run from 97 to 941 cm⁻¹, and number 33. The lowest one's kinetic energy is 90% W, and the highest one's 96% O. With the field that a long polar wave brings, the highest frequency in any direction is 945 cm⁻¹."]}, "run_times": {"this_calculation": ["Our DFT code, HSE06 DFPT Γ-point phonons with their ground state (12 atoms, 36 k-points): 5.9 min on 16 vCPUs (Intel Xeon).", "Our DFT code, r²SCAN DFPT Γ-point phonons with their ground state, 2 runs (12 atoms): 44 s (36 k-points) and 7.3 min (72 k-points) on 16 vCPUs (Intel Xeon).", "Our DFT code, HSE06 single point (12 atoms, 3×3×3 k-mesh): 20 s on 16 vCPUs (Intel Xeon).", "Our DFT code, HSE06 DFPT permittivity and Born charges with their ground state (12 atoms, 3×3×3 k-mesh, 4×4×4 k-mesh for the field's response in a reduced basis, 3×3×3 k-mesh for the exact exchange in that response): 15 min on 16 vCPUs (AMD EPYC).", "Together these used 7.8 vCPU-hours."]}}